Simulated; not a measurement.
{"formula": "NaTl3Zn2F8", "space_group": "P-3m1", "property": "relaxed structure and formation energy", "method": {"name": "r²SCAN", "program": "our DFT code", "known_error": "On oxides and halides in our tests, it missed measured formation enthalpies by 0.07 eV per atom and volumes by 1% on average. Its competing phases and elements may have used any of our builds. Put on one zero, their energies agreed within 0.13 meV per atom in nine of ten, but about one magnetic run in fifty ended in another state."}, "notes": ["A learned potential took the relaxation's first steps, and DFT finished it. No distortion of lower symmetry was looked for, except any that an order of spins or orbitals brings, so the crystal may be unstable against one.", "The values with spin–orbit coupling rest on a further run, with no atom moved. All the others leave it out. In our tests on six compounds, our DFT code and VASP differed by 0.01 eV per atom on average in the coupling's effect on the formation energy.", "The hull is built from a list of measured and predicted phases of these elements, in the same method. Most of those were relaxed by a learned potential and then loosely by DFT, which in a few left the potential's cell as it was.", "Without spin–orbit coupling, which lowers free atoms of Tl, Pb, Bi and Po, the cohesive energy is too high.", "A label such as Tl1 counts that element's sites, in the structure's order.", "The formation energy is relative to bcc Na, hcp Tl, hcp Zn and F₂ molecules.", "Our list of phases has no other structure of this formula, so none was compared.", "Without spin–orbit coupling, the gap in r²SCAN of a halide of Tl or Pb is typically about 10% too narrow.", "With spin–orbit coupling a gap in r²SCAN is usually too narrow, so it needn't be nearer the real one than the gap without."], "values": {"formation_energy_eV_per_atom": -2.31, "energy_above_hull_meV_per_atom": 62, "cohesive_energy_eV_per_atom": 3.55, "band_gap_eV": 4.27, "gap_is_direct": false, "least_direct_gap_eV": 4.31, "density_g_per_cm3": 6.39, "volume_Å3_per_atom": 17.06, "magnetic_order": "none", "formation_energy_with_spin_orbit_eV_per_atom": -2.268, "band_gap_with_spin_orbit_eV": 4.1, "least_direct_gap_with_spin_orbit_eV": 4.14, "dimensions_of_bonding": 3, "is_polar": false, "nearest_neighbours_Å": {"Zn–F": 1.87, "Na–F": 2.27, "Tl–F": 2.46}, "neighbours": {"Na": "6 F at 2.27 Å [NaF₆ octahedron, angles 81 to 99°]", "Tl1": "12 F (6 at 2.92 and 6 at 3.46 Å)", "Tl2": "1 F at 2.46 Å [6 more F at 3.01 Å]", "Zn": "4 F (1 at 1.87 and 3 at 1.90 Å) [ZnF₄ tetrahedron, angles 105 to 114°]", "F1": "1 Zn at 1.87 Å and 4 Tl (1 at 2.46 and 3 at 3.46 Å)", "F2": "1 Zn at 1.90 Å, 1 Na at 2.27 Å and 1 Tl at 2.92 Å"}, "shortest_distances_of_other_pairs_Å": {"Tl–Zn": 3.38, "Na–Tl": 3.63}, "lowest_mixture_of_other_formulas": [{"formula": "Tl2ZnF4", "space_group": "I4/mmm", "share_of_atoms": 0.75, "formation_energy_eV_per_atom": -2.221, "structure_is_from": "OQMD"}, {"formula": "Na2ZnF4", "space_group": "Pbam", "share_of_atoms": 0.25, "formation_energy_eV_per_atom": -2.827, "structure_is_by_analogy": true}], "energy_above_that_mixture_meV_per_atom": 62}, "structure": {"cell": {"a": 5.981, "c": 7.711}, "sites": [["Na", "1a", 0, 0, 0], ["Tl", "1b", 0, 0, 0.5], ["Tl", "2d", "1/3", "2/3", 0.1444], ["Zn", "2d", "1/3", "2/3", 0.7063], ["F", "2d", "1/3", "2/3", 0.4639], ["F", "6i", 0.1652, 0.8348, 0.8062]], "relaxed_in": "r²SCAN", "before_relaxation": {"source": "a calculated one from the Alexandria database", "space_group": "P-3m1", "cell": {"a": 6.17, "c": 7.828}, "sites": [["Na", "1a", 0, 0, 0], ["Tl", "1b", 0, 0, 0.5], ["Tl", "2d", "1/3", "2/3", 0.1502], ["Zn", "2d", "1/3", "2/3", 0.7108], ["F", "2d", "1/3", "2/3", 0.4677], ["F", "6i", 0.1664, 0.8336, 0.8079]]}}, "notes_on_the_results": {"notes": ["Through its 6 F, Na shares faces with 2 Tl, and corners with 6 Zn. Through its 12 F, Tl1 shares faces with 2 Na, edges with 6 Tl and 6 Zn, and corners with 6 Tl. Through its 1 F, Tl2 shares corners with 3 Tl (Tl–F–Tl 95°) and 1 Zn. Through its 4 F, Zn shares edges with 3 Tl, and corners with 3 Na and 1 Tl.", "No moments survive from a start with parallel spins.", "The band gap is indirect, from H to L. The least direct gap lies at L."]}, "run_times": {"relaxation_and_ground_state": ["The learned potential PET-MAD, first guess at the structure, which DFT may not use (14 atoms): 12 s on 4 vCPUs (Intel Xeon).", "Our DFT code, r²SCAN single point, 2 runs (14 atoms, 36 k-points): 6 s (spin-polarised) and 6 s on 4 vCPUs (Intel Xeon).", "Our DFT code, r²SCAN relaxation (14 atoms, 36 k-points, 7 steps): 11 s on 4 vCPUs (Intel Xeon).", "Our DFT code, r²SCAN relaxation (14 atoms, 240 k-points, 2 steps): 6 s on 16 vCPUs (Intel Xeon).", "Our DFT code, r²SCAN single point with band energies, 2 runs (14 atoms, 36 k-points): 6 s (bands at 10 k-points) and 11 s (bands at 40 k-points) on 4 vCPUs (Intel Xeon).", "Our DFT code, r²SCAN+SOC single point with band energies, 2 runs (14 atoms, 36 k-points): 7 s (with a search for the band edges over many further k-points) and 8 s (bands at 10 k-points) on 16 vCPUs (Intel Xeon).", "Together these used 9.1 vCPU-minutes."]}}